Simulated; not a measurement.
{"series": "Adatoms on two layers of pseudomorphic Nb on Ta(110)", "what_changes": "the adatom", "about": "These values are gathered from the members' own records, and the series may have further members that aren't given here. A pair of members is compared in the methods that have both. The methods disagree on it if two put it in opposite orders, each by more than any stated margin, and it's otherwise too close to tell if one is within that margin. Signs are counted likewise. A percentage is null where the mean size is within the margin. Agreement between methods doesn't show that they're right.", "quantities": [{"quantity": "barrier for hopping, in the easiest direction, in eV", "methods_and_checks": ["Plane-wave PAW in the DFT code. Sites and paths were searched on a learned potential that was corrected to each member's first method, and were converged in every semilocal one, while any hybrid's values are single points. A barrier for hopping is the highest saddle on the lowest route that was found from the adatom's lowest site to a copy of it, less that site's energy. On flat faces, mostly of metals, r²SCAN+rVV10's barriers have a median error of 26% against 87 measurements, which misses our mark of 20%. No strained, capped, alloyed or partly covered metal was among them."], "members": [{"member": "Co", "note": "Its own record lists a doubt.", "r²SCAN+rVV10": 0.316, "PBEsol": 0.446, "RPBE": 0.377}, {"member": "Cu", "r²SCAN+rVV10": 0.262, "PBEsol": 0.283, "RPBE": 0.237}, {"member": "Nb", "note": "Its own record lists a doubt.", "r²SCAN+rVV10": 0.237, "PBEsol": 0.26, "RPBE": 0.233}, {"member": "Mo", "r²SCAN+rVV10": 0.364, "PBEsol": 0.394, "RPBE": 0.35}, {"member": "Ru", "r²SCAN+rVV10": 0.459, "PBEsol": 0.491, "RPBE": 0.452}, {"member": "W", "r²SCAN+rVV10": 0.514, "PBEsol": 0.54, "RPBE": 0.488}], "agreement": {"margin": 0.02, "all methods": {"on_each_member's_sign": {"agree": 6, "disagree": 0}, "on_each_pair's_order": {"agree": 13, "disagree": 1, "too_close_to_tell": 1}}, "PBEsol against r²SCAN+rVV10": {"on_each_member's_sign": {"agree": 6, "disagree": 0}, "on_each_pair's_order": {"agree": 14, "disagree": 1}, "mean_difference": 0.0437, "mean_absolute_difference_as_percent_of_the_mean_size": 12.2, "mean_absolute_difference_in_changes_between_members_as_percent_of_their_mean_size": 28.5}, "RPBE against r²SCAN+rVV10": {"on_each_member's_sign": {"agree": 6, "disagree": 0}, "on_each_pair's_order": {"agree": 13, "disagree": 1, "too_close_to_tell": 1}, "mean_difference": -0.0025, "mean_absolute_difference_as_percent_of_the_mean_size": 6.4, "mean_absolute_difference_in_changes_between_members_as_percent_of_their_mean_size": 25.0}}}, {"quantity": "adsorption energy, in eV", "methods_and_checks": ["Plane-wave PAW in the DFT code. Sites and paths were searched on a learned potential that was corrected to each member's first method, and were converged in every semilocal one, while any hybrid's values are single points. An adsorption energy is from the clean slab and the free atom, and is negative where the atom binds. Against 26 measured adsorption energies of metal atoms, nearly all on metals, r²SCAN+rVV10's median error is 26% (0.53 eV; always guessing the measured median gives 15%), and it binds too strongly in 21. That misses our mark of 10%."], "members": [{"member": "Co", "note": "Its own record lists a doubt.", "r²SCAN+rVV10": -4.094, "PBEsol": -5.101, "RPBE": -3.876}, {"member": "Cu", "r²SCAN+rVV10": -3.759, "PBEsol": -3.734, "RPBE": -2.987}, {"member": "Nb", "note": "Its own record lists a doubt.", "r²SCAN+rVV10": -5.273, "PBEsol": -6.125, "RPBE": -4.99}, {"member": "Mo", "r²SCAN+rVV10": -4.276, "PBEsol": -5.376, "RPBE": -4.196}, {"member": "Ru", "r²SCAN+rVV10": -6.201, "PBEsol": -7.132, "RPBE": -5.786}, {"member": "W", "r²SCAN+rVV10": -5.865, "PBEsol": -6.743, "RPBE": -5.532}], "agreement": {"margin": 0.02, "all methods": {"on_each_member's_sign": {"agree": 6, "disagree": 0}, "on_each_pair's_order": {"agree": 15, "disagree": 0}}, "PBEsol against r²SCAN+rVV10": {"on_each_member's_sign": {"agree": 6, "disagree": 0}, "on_each_pair's_order": {"agree": 15, "disagree": 0}, "mean_difference": -0.791, "mean_absolute_difference_as_percent_of_the_mean_size": 16.3, "mean_absolute_difference_in_changes_between_members_as_percent_of_their_mean_size": 33.2}, "RPBE against r²SCAN+rVV10": {"on_each_member's_sign": {"agree": 6, "disagree": 0}, "on_each_pair's_order": {"agree": 15, "disagree": 0}, "mean_difference": 0.35, "mean_absolute_difference_as_percent_of_the_mean_size": 7.1, "mean_absolute_difference_in_changes_between_members_as_percent_of_their_mean_size": 22.1}}}]}